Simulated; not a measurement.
{"formula": "C20H28Na2O26Zn", "space_group": "C2/m", "property": "orbital make-up of the electronic states", "method": {"name": "r²SCAN+rVV10, with Löwdin's projections of the states", "program": "our DFT code", "known_error": "In our tests on 61 crystals, our DFT code and VASP agreed within 0.05 eV on a centre and 1 point on a share nine times in ten, but another choice of orbitals often changes a share by 10 to 60% of itself, and typically moves a centre by 0.1 eV, or by 0.3 for an early metal's d and 0.7 for a metal's p."}, "notes": ["Our DFT code projects the states on free atoms' orbitals, made orthogonal by Löwdin's method, and our own script averages over energy, so counts and shares are approximate.", "A shell's centre is the mean energy of the middle 80% of its filled states, over all its element's atoms, and its marks are the means around their 10% and 90% points. Its count includes its share of the bonds, so a formally empty shell has one too.", "What a shell has below the lowest energy that is counted, as in the 2s bands of N, O and F, is left out, so its count can be short.", "In our tests against measurement (in arXiv:1505.05245 and arXiv:2007.11150), r²SCAN put the d states of Zn and Cd 1.6 to 3.2 eV too high.", "Energies are from the valence-band top, and states are counted down to −12 eV, or −17 for Zn 3d. A shell may have gaps between its marks, so its centre is a mean and needn't be a level. Weight in a distant band can pull a mark far out, and the centre too.", "The shares of the highest filled and the lowest empty state are means over any states that are degenerate with them. Those within 0.3 eV can differ, since a flatter band nearby can outweigh that state.", "The rest of the states lies in shells that aren't named, such as most elements' outer s, or in no orbital, as between the atoms. Most metals' empty p shells aren't projected on, so their neighbours' counts and shares take in part of that weight.", "The remaining notes are on the crystal's structure and ground state.", "The gap in r²SCAN+rVV10 is typically 20 to 30% too narrow, by our tests."], "values": {"filled_shells": {"Zn 3d": {"electrons_per_atom": 10.0, "centre_eV": -3.18, "lower_mark_eV": -4.9, "upper_mark_eV": -1.0}, "H 1s": {"electrons_per_atom": 0.4, "centre_eV": -6.52, "lower_mark_eV": -9.1, "upper_mark_eV": -3.2}, "C 2p": {"electrons_per_atom": 2.4, "centre_eV": -4.94, "lower_mark_eV": -9.7, "upper_mark_eV": -0.8}, "O 2p": {"electrons_per_atom": 4.8, "centre_eV": -3.21, "lower_mark_eV": -7.4, "upper_mark_eV": -0.5}}, "shares_within_0.3_eV_of_the_valence_band_top_percent": {"O 2p": 77, "C 2p": 21, "Zn 3d": 1, "the rest": 2}, "shares_within_0.3_eV_of_the_conduction_band_bottom_percent": {"C 2p": 69, "O 2p": 28, "the rest": 3}, "shares_of_the_highest_filled_state_percent": {"C 2p": 89, "O 2p": 10, "the rest": 1}, "shares_of_the_lowest_empty_state_percent": {"C 2p": 68, "O 2p": 29, "H 1s": 1, "the rest": 3}}, "structure": {"cell": {"a": 6.992, "b": 20.226, "c": 10.229, "beta": 101.96}, "sites": [["Na", "4i", 0.3166, 0, 0.327], ["Zn", "2a", 0, 0, 0], ["H", "4h", 0, 0.1258, 0.5], ["H", "4h", 0, 0.3664, 0.5], ["H", "8j", 0.0832, 0.3727, 0.0635], ["H", "8j", 0.0883, 0.1301, 0.0607], ["H", "8j", 0.1035, 0.0391, 0.7765], ["H", "8j", 0.1302, 0.461, 0.94], ["H", "8j", 0.2169, 0.2486, 0.1582], ["H", "8j", 0.2251, 0.4617, 0.3993], ["C", "4h", 0, 0.1791, 0.5], ["C", "4h", 0, 0.3129, 0.5], ["C", "8j", 0.101, 0.2111, 0.6141], ["C", "8j", 0.1005, 0.281, 0.6142], ["C", "8j", 0.2005, 0.1645, 0.7233], ["C", "8j", 0.1983, 0.3286, 0.7218], ["O", "4g", 0, 0.1011, 0], ["O", "4g", 0, 0.4025, 0], ["O", "4i", 0.0346, 0, 0.7999], ["O", "4i", 0.3012, 0, 0.0868], ["O", "4i", 0.3274, 0, 0.5625], ["O", "8j", 0.1963, 0.1042, 0.6991], ["O", "8j", 0.1963, 0.3879, 0.6985], ["O", "8j", 0.2161, 0.1943, 0.1618], ["O", "8j", 0.2148, 0.3121, 0.1637]], "relaxed_in": "r²SCAN+rVV10", "starting_structure": "a measured one from the Crystallography Open Database"}, "ground_state": {"method": "r²SCAN+rVV10", "program": "our DFT code", "energy_above_hull_meV_per_atom": 89, "magnetic_order": "none"}, "notes_on_the_results": {"notes": ["The remaining notes are on the crystal's structure and ground state.", "Its volume ends 5% smaller than in the measured structure from which it began. The calculation leaves out thermal and zero-point expansion."]}, "run_times": {"this_property": ["Our DFT code, r²SCAN+rVV10 single point with density of states (77 atoms, 48 k-points, 486-point k-mesh for the density of states): 3.4 min on 16 vCPUs (AMD EPYC)."]}}